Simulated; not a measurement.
{"material": "amorphous Ti₀.₆Y₀.₄O₁.₈ on monolayer WS₂", "family": "amorphous insulators on monolayer channels", "design": {"channel": "WS2", "host": "Ti", "guest": "Y", "share": 0.4, "nitrogen": 0}, "what": "band alignment of amorphous Ti₀.₆Y₀.₄O₁.₈ and monolayer WS₂, as the mean of 16 stacks", "method": "A stack is periodic, with one perfect trigonal prismatic sheet of 12 formula units between the two faces of a film of the insulator. The film was melted and quenched alone by the learned potential PET-MAD, with every mass set to 25 u, and four hydrogens on each face, which extra anions balance (two H₂O in an oxide). Restraints kept it within 21 Å, the anions apart, and each hydrogen on an anion near its face. That potential, with D3's dispersion, laid the sheet on the film and set the stack's height. Then r²SCAN+rVV10 relaxed its atoms for up to about eight steps at Γ, and r²SCAN at one other k-point lined up the sheet and the film's middle by the potentials at their atoms. The insulator's edges are medians over 6 cells of the glass alone, which PET-MAD quenched and r²SCAN relaxed. They are from PBE0 with 1/ε∞ of exact exchange, in one snapshot of PET-MAD's zero-point and 300 K vibrations. The sheet is cut from the 2H crystal, as r²SCAN+rVV10 relaxes that. Its edges are the free sheet's in HSE06, each moved as spin–orbit coupling moves r²SCAN's. The code is our DFT code, but for the crystal, the spin–orbit shifts and the glass's ε∞, which are VASP's. The optical permittivity is from r²SCAN in VASP.", "check_against_measurements": {"summary": "This method failed its check, against 20 barriers for holes by photoemission on MoS₂ and WS₂ of one or more layers. A change of insulator was 1.31 eV off (root mean square), where 0.5 was allowed and predicting no change gives 1.28. The values were 1.0 eV off, and the worst, one each of TiO₂ and ZnO, 2.5 eV. Three changes of channel on silica were 0.95 eV off, against 0.57. Six conduction edges by internal photoemission were from 0.4 eV too low to 1.4 eV too high. These figures are from before hydrogen was tethered to the anions in the melt. The channel's gap, which the barrier for electrons subtracts, is unchecked, as are the density, the permittivity and the bonds.", "properties": {}}, "caveats": ["The barriers rest on the dipoles of the film's faces, which the potential and the assumed amount of hydrogen set, and the standard errors leave that out. The potential feels no long-range field, and nothing keeps a film unpolarised. So a stack's barriers are for the film's middle, between faces whose own can differ by 2 eV. An insulator that is grown on a sheet may meet it quite differently, and its screening of the sheet's gap isn't included.", "A stack has a gap if r²SCAN gives it over 0.3 eV at its one k-point. The others are averaged in, and the mean is unsound if they are the majority.", "By our own rule, a cell is partly crystallised if its cations' strongest Bragg peak is over half a perfect crystal's. Glassy ones have 0.15 to 0.4 of it, and some lie between.", "The hybrid's gaps of these glasses can miss those of real films by about 2 eV either way. Silica's is 9.9 eV against a measured 8.9 (Afanas'ev and Stesmans, 2000).", "The quick quench leaves defects in some films, such as molecules of water, or silicon with under four anions."], "percent_of_stacks_with_a_gap": 100.0, "channel_gap_ev": 2.09, "values": {"electron_barrier_ev": 1.082, "hole_barrier_ev": 1.915, "insulator_gap_ev": 5.087, "density_g_cm3": 4.267, "optical_permittivity": 4.415}, "standard_errors_of_sampling": {"electron_barrier_ev": 0.105, "hole_barrier_ev": 0.068, "insulator_gap_ev": 0.092, "density_g_cm3": 0.031, "optical_permittivity": 0.033}, "standard_deviation_between_stacks_ev": 0.254, "with_the_glass_edges_from": {"r2scan": {"electron_barrier_ev": 0.327, "hole_barrier_ev": 1.115}, "hse06": {"electron_barrier_ev": 0.848, "hole_barrier_ev": 1.796}, "dielectric_dependent_pbe0_at_rest": {"electron_barrier_ev": 1.127, "hole_barrier_ev": 2.059}}, "partly_crystallised_but_counted_with_the_rest": {"stacks": "0 of 16", "cells_of_the_glass": "0 of 6"}, "estimate_for_four_sheets": {"how": "No such stack was calculated. Four free sheets' edges are placed by the potentials at their outermost sheet's atoms, in the monolayer's line-up. They are from a 6×6 k-mesh, which can widen the gap by about 0.1 eV.", "electron_barrier_ev": 1.117, "hole_barrier_ev": 2.296, "channel_gap_ev": 1.674}, "definitions": "The barrier for holes is the channel's valence edge less the insulator's, and that for electrons is the insulator's conduction edge less the channel's. By our own rule, the glass's valence edge passes over one filled level for every 20 anions, which in oxides usually puts it 0.2 to 0.7 eV under the highest, and with nitrogen can put it further. Its conduction edge passes over up to as many empty levels that are spread over fewer than ten atoms.", "run_times": ["r²SCAN and HSE06 on the channel in our DFT code, 2 runs (3 to 12 atoms): 22 to 28 s each on 16 vCPUs (AMD EPYC, Intel Xeon).", "melt, quench and vibrations of the glass with PET-MAD, 6 runs (98 atoms): 1,936 to 2,183 s each on 4 vCPUs (AMD EPYC).", "r²SCAN relaxation of the glass in our DFT code, 6 runs (98 atoms): 217 to 572 s each on 16 vCPUs (AMD EPYC, Intel Xeon).", "levels of the glass in our DFT code, once with HSE06 and twice with dielectric-dependent PBE0, 6 runs (98 atoms): 278 to 451 s each on 16 vCPUs (AMD EPYC).", "melt and quench of the film with PET-MAD, 16 runs (124 atoms): 1,839 to 3,782 s each on 4 vCPUs (AMD EPYC).", "relaxation of the sheet on the film with PET-MAD and D3, 16 runs (160 atoms): 332 to 733 s each on 4 vCPUs (AMD EPYC, Intel Xeon).", "r²SCAN+rVV10 relaxation of the stack in our DFT code, 16 runs (160 atoms): 65 to 120 s each on 16 vCPUs (AMD EPYC, Intel Xeon)."]}